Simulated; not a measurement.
{"formula": "MgSc2VO6", "space_group": "P1", "property": "magnetic ground state among collinear orders", "method": {"name": "r²SCAN+U (U = 1 eV on V)", "program": "dft", "known_error": "On oxides and halides with a U in our tests, it told rightly whether a magnet has a net moment or is an antiferromagnet in 158 of 184, missed measured ordered moments by 0.3 μB on average, and gave an order to 10 of 11 that really have none. Its competing phases and elements may have used one too. Put on one zero, their energies agreed within 0.13 meV per atom in nine of ten, but about one magnetic run in fifty ended in another state."}, "notes": ["The moments are spins alone, and a site's is that within a sphere whose radius is about 0.4 of its atom's shortest bond.", "A label such as O6 counts that element's sites, in the structure's order.", "A U can give moments to a compound with one d electron that really has none, as it does the metal SrVO₃, and VO₂, whose ions really pair."], "caution": "Some of these results are doubtful; see the notes after them.", "values": {"magnetic_order": "ferromagnetic", "kind_of_order_is_decided_in_this_method": true, "net_moment_μB_per_formula_unit": 1.0, "magnetisation_T": 0.11, "site_moments_μB": {"V": 0.76, "O6": -0.04}, "list_of_orders": [{"order": "parallel spins", "energy_meV_per_magnetic_atom": 0}, {"order": "spins opposed in all of the V–V pairs at 5.16 Å, half at 5.20 Å, half at 5.49 Å and none at 5.54 Å", "energy_meV_per_magnetic_atom": 0.6}, {"order": "spins opposed in none of the V–V pairs at 5.16 Å, none at 5.20 Å, all at 5.49 Å and all at 5.54 Å", "energy_meV_per_magnetic_atom": 0.8}, {"order": "spins opposed in none of the V–V pairs at 5.16 Å, all at 5.20 Å, half at 5.49 Å and none at 5.54 Å", "energy_meV_per_magnetic_atom": 0.9}]}, "structure": {"cell": {"a": 5.155, "b": 5.207, "c": 5.49, "alpha": 90.91, "beta": 117.41, "gamma": 119.74}, "sites": [["Mg", "1a", 0, 0, 0], ["Sc", "1a", 0.5709, 0.2808, 0.8585], ["Sc", "1a", 0.5779, 0.7922, 0.3577], ["V", "1a", 0.9871, 0.4905, 0.48], ["O", "1a", 0.0852, 0.2147, 0.6775], ["O", "1a", 0.0848, 0.3888, 0.1969], ["O", "1a", 0.472, 0.8614, 0.6815], ["O", "1a", 0.4968, 0.106, 0.1851], ["O", "1a", 0.8098, 0.6931, 0.1898], ["O", "1a", 0.8282, 0.5911, 0.6726]], "relaxed_in": "r²SCAN+U (U = 1 eV on V)", "starting_structure": "a calculated one from the Alexandria database"}, "ground_state": {"method": "r²SCAN+U", "program": "dft", "energy_above_hull_meV_per_atom": 49}, "notes_on_the_results": {"notes": ["By their coarse meshes of k-points, the list's energies can be several meV off.", "This is the lowest state found from ten collinear starts. The list's distances and energies, per V, are from rougher runs with fewer k-points, on the structure relaxed from parallel spins. With the full k-points, and relaxed only where that promised a gain, the best other state lies 0.6 meV per V higher. The list leaves out further states, from +1.0 up.", "The electrons with a U may settle in several states, and this is the lowest that a search found in this cell."]}}